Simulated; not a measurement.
{"formula": "PbMo(BO3)2", "space_group": "R-3", "property": "relaxed structure and formation energy", "method": {"name": "r²SCAN+U (U = 2.7 eV on Mo)", "program": "our DFT code", "known_error": "On oxides and halides with a U in our tests, it missed measured formation enthalpies by 0.03 eV per atom and volumes by 1% on average. Its competing phases and elements may have used any of our builds. Put on one zero, their energies agreed within 0.13 meV per atom in nine of ten, but about one magnetic run in fifty ended in another state."}, "notes": ["A learned potential took the relaxation's first steps, and DFT finished it. No distortion of lower symmetry was looked for, except any that an order of spins or orbitals brings, so the crystal may be unstable against one.", "The values with spin–orbit coupling rest on a further run, with no atom moved and the spins started along c. All the others leave it out. In our tests on four compounds of Pb, formation energies lay 0.12 eV per atom below measured enthalpies on average without the coupling, and 0.03 below with it.", "The hull is built from a list of measured and predicted phases of these elements, in the same method. Most of those were relaxed by a learned potential and then loosely by DFT, which in a few left the potential's cell as it was.", "The energies of the metals with a U, and of O₂, F₂ and Cl₂, each have a shift that is fitted to measured formation enthalpies.", "The formation energy is relative to fcc Pb, Mo's fitted energy, α-rhombohedral B and O₂'s fitted energy.", "Our list of phases has no other structure of this formula, so none was compared.", "In r²SCAN+U, our DFT code puts Mo₂O₃, of which our lists have no measured sample, 0.2 eV per Mo below a mixture of Mo and MoO₂, with the metal at its fitted energy. VASP, whose U acts on other orbitals, puts it 0.1 eV above. So the energy of a reaction in which trivalent Mo changes its valence is unsure by a few tenths of an eV per Mo, which can bear on the energy above the hull. The U also works against Mo–Mo bonds, and removes the pairs of MoO₂'s measured structure.", "The gap in r²SCAN+U may be too narrow, but a U on Mo or W can also open a gap in a crystal that is really a metal.", "r²SCAN+U can choose the wrong magnetic order, or give one to a crystal that really has none."], "caution": "Some of these results are doubtful; see the notes after them.", "structure": {"cell": {"a": 4.961, "c": 16.824}, "sites": [["Pb", "3a", 0, 0, 0], ["Mo", "3b", 0, 0, 0.5], ["B", "6c", 0, 0, 0.2359], ["O", "18f", 0.0338, 0.419, 0.9046]], "relaxed_in": "r²SCAN+U (U = 2.7 eV on Mo)", "before_relaxation": {"source": "a calculated one from the Alexandria database", "space_group": "R-3", "cell": {"a": 5.015, "c": 17.112}, "sites": [["Pb", "3a", 0, 0, 0], ["Mo", "3b", 0, 0, 0.5], ["B", "6c", 0, 0, 0.2361], ["O", "18f", 0.0352, 0.4191, 0.9049]]}}, "values": {"formation_energy_eV_per_atom": -2.225, "energy_above_hull_meV_per_atom": 42, "band_gap_eV": 1.16, "gap_is_direct": false, "least_direct_gap_eV": 1.46, "density_g_per_cm3": 5.84, "volume_Å3_per_atom": 11.95, "magnetic_order": "ferromagnetic", "kind_of_order_is_decided_in_this_method": false, "net_moment_μB_per_formula_unit": 2.0, "formation_energy_with_spin_orbit_eV_per_atom": -2.19, "band_gap_with_spin_orbit_eV": 1.15, "dimensions_of_bonding": 3, "is_polar": false, "nearest_neighbours_Å": {"B–O": 1.38, "Mo–O": 2.04, "Pb–O": 2.56}, "neighbours": {"Pb": "6 O at 2.56 Å [PbO₆ octahedron, angles 85 to 95°]", "Mo": "6 O at 2.04 Å [MoO₆ octahedron]", "B": "3 O at 1.38 Å", "O": "1 B at 1.38 Å, 1 Mo at 2.04 Å (B–O–Mo 129°) and 1 Pb at 2.56 Å"}, "lowest_mixture_of_other_formulas": [{"formula": "MoBO3", "space_group": "R-3c", "share_of_atoms": 0.333, "formation_energy_eV_per_atom": -2.383, "structure_is_by_analogy": true}, {"formula": "PbB4O7", "space_group": "Pmn2_1", "share_of_atoms": 0.267, "formation_energy_eV_per_atom": -2.51, "structure_is_from": "the Materials Project"}, {"formula": "PbMoO4", "space_group": "I4_1/a", "share_of_atoms": 0.2, "formation_energy_eV_per_atom": -1.881, "structure_is_from": "the Materials Project"}, {"formula": "Pb2B2O5", "space_group": "P1", "share_of_atoms": 0.2, "formation_energy_eV_per_atom": -2.138, "structure_is_from": "the Materials Project"}], "energy_above_that_mixture_meV_per_atom": 42}, "notes_on_the_results": {"notes": ["Another state ties with parallel spins, which are shown by convention.", "Through its 6 O, Pb shares corners with 6 Mo and 6 B. Through its 6 O, Mo shares corners with 6 Pb and 6 B. Through its 3 O, B shares corners with 3 Pb and 3 Mo.", "The magnetic order is undecided, since the lowest states are too close to rank with confidence.", "The gap depends on the order: in r²SCAN+U and on the same k-points, another state, with opposed spins and no net moment, has a gap that is 0.20 eV wider.", "Occupations of the d shells' natural orbitals, out of 1 for each spin, with U = 2.7 eV on Mo: Mo, majority 0.98 × 2, 0.34 × 2, 0.24 and minority 0.31 × 2, 0.17, 0.13 × 2.", "The electrons with a U may settle in several states, and this is the lowest that a search found in this cell.", "The band gap is indirect, from a point near k = (0.69, −0.39, 0.39) to Γ. Both edges of the gap belong to the majority spin. The least direct gap within one spin lies at a point near k = (0.69, −0.39, 0.39). Here k is in the reciprocal axes of the conventional cell."]}, "run_times": {"relaxation_and_ground_state": ["The learned potential PET-MAD, first guess at the structure, which DFT may not use (10 atoms): 9 s on 4 vCPUs (AMD EPYC).", "Our DFT code, r²SCAN+U single point, 12 runs (spin-polarised): from 4 s (10 atoms, 50 k-points, light settings) to 37 s (10 atoms, 320 k-points) on 4 vCPUs, summing to 2.4 min.", "Our DFT code, r²SCAN+U single point, 6 runs (spin-polarised): from 9 s (20 atoms, 64 k-points, light settings) to 37 s (40 atoms, 64 k-points, light settings) on 16 vCPUs (Intel Xeon), summing to 96 s.", "Our DFT code, r²SCAN+U search for the lowest filling of the orbitals, 2 runs (10 atoms, 25 k-points, spin-polarised, light settings): 7 to 16 s each on 4 vCPUs.", "Our DFT code, r²SCAN+U relaxation (10 atoms, 81 k-points, spin-polarised, 8 steps): 10 s on 16 vCPUs (Intel Xeon).", "Our DFT code, r²SCAN+U single point (10 atoms, 81 k-points, light settings): 4 s on 4 vCPUs (AMD EPYC).", "Our DFT code, r²SCAN+U single point with band energies, 3 runs (10 atoms, 400 k-points, spin-polarised): from 7 s (bands at 15 k-points) to 11 s (bands at 100 k-points) on 16 vCPUs, summing to 28 s.", "Our DFT code, r²SCAN+U single point with band energies (10 atoms, 4×4×4 k-mesh, bands at 16 k-points, spin-polarised): 11 s on 4 vCPUs (Intel Xeon).", "Our DFT code, r²SCAN+U+SOC single point with band energies (10 atoms, 4×4×4 k-mesh, bands at 16 k-points): 11 s on 16 vCPUs (Intel Xeon).", "Together these used 51 vCPU-minutes."]}}